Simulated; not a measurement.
{"fragment": "Cu(CH3C(CH2)CH3)", "formula": "CuC4H8", "face": "θ-CuAl₂(001)", "about": "Part of a network of reactions for the thermal atomic layer deposition of CuAl2 on itself. The slab was cut from the crystal at rev-vdW-DF2's lattice (a = 6.044, c = 4.870 Å), and is 7.1 Å thick, with its lowest 55% of atoms held and Al outermost. In rev-vdW-DF2 it had the lowest surface energy of 29 endings of 9 low-index faces that aren't polar, each in its smallest cell, at chemical potentials midway between those of the film's equilibria with its two neighbouring solids. In rev-vdW-DF2's tests of this slab with Cl, CO and an adatom, a finer k-mesh than the energies' moved an energy of adsorption by up to 0.07 eV (5.8%), a wider cell (where the site was the same) by 0.02 eV (1.8%), and more held layers by 0.10 eV (8.0%), where the percentages are of those energies' mean size. The film is taken to be this form of the crystal, though it may grow in another, or be amorphous.", "method": "Plane-wave PAW DFT. rev-vdW-DF2 made the structures and vibrations, from starts that learned potentials proposed, and r²SCAN+rVV10, optB88-vdW and RPBE are single points on those structures. optB88-vdW is close kin to rev-vdW-DF2, so their agreement shows little, and RPBE has no dispersion, so it binds large fragments too weakly. A star marks what is adsorbed. Each fragment is alone in its cell on a clean face, where a film that grows is crowded and rough. Energies are electronic, with no zero-point energy unless they say so. The slab is Al64Cu24, with its lowest 48 atoms held, in a cell of 1.46 nm² by 25 Å, with a dipole correction. Its k-mesh is 3×3 for structures and 3×3 for energies, which are extrapolated from a Gaussian smearing of 0.2 eV. Each energy had a search for lower electronic states. rev-vdW-DF2's also tested for a magnet, and the other methods have spin only where it found one. Free molecules and solids were relaxed in rev-vdW-DF2 too, in cells and meshes of their own, and each method has one cutoff for them and the slab. Atoms count as bonded within 1.22 times the sum of their covalent radii plus 0.1 Å, and hollows of different stacking aren't told apart. Wavenumbers are with the slab held still, so by the reduced mass the stretch of a bond to one of its atoms is too low, by up to about half where that atom is much the lighter.", "search": "The learned potential PET-MAD relaxed 112 starts, which were made by docking it at random sites. It then tried 96 changes to the lowest. Another learned potential relaxed 144 more starts. DFT relaxed 5 of the proposed structures.", "known_errors": ["Against 9 binding energies of H, O and small molecules on Ru, Rh and Ir, derived from measurements, the mean absolute error was 0.33 eV (29% of the mean size) in rev-vdW-DF2, 0.49 (43%) in r²SCAN+rVV10, 0.33 (29%) in optB88-vdW and 0.29 (25%) in RPBE. In rev-vdW-DF2, all of them were too strong. RPBE's error is mostly that of NH₃ and two alkanes, which it binds too weakly or not at all. In rev-vdW-DF2, 7 differences between them of over 0.2 eV (0.61 on average) were 25% off, and 100% had the right sign. So rev-vdW-DF2 missed our pass mark (0.2 eV and 25%, with differences under 50% off and 85% right in sign). Trends between faces are barely tested. No measured case had a halogen, a precursor or a large ligand, or was on Mo or a compound.", "In all 26 whole reactions that were checked against tabulated enthalpies (of metal halides, carbonyls and RuO₄), all four methods put the way from the gaseous precursor to the film too far uphill, by a mean 1.6 to 1.9 eV a molecule (47% to 57% of the mean size). Their spread doesn't show this error, and how it's shared among the steps is unknown.", "A random 75 early fragments were searched again, about three times as hard and from another seed. In rev-vdW-DF2 that found a state over 0.1 eV lower (3% of a mean formation energy) in 6 of them, by at most 0.8 eV. The larger ones among them had had about 50 to 65 starts on PET-MAD, where later ones have 112."], "first_starts_that_became_something_else_on_PET-MAD": {"Cu* + CH3C(CH2)CH3*": 2}, "formation_energy_eV": {"reaction": "Cu(solid) + 4 CH4(g) → Cu(CH3C(CH2)CH3)* + 4 H2(g)", "rev-vdW-DF2": 2.68, "r²SCAN+rVV10": 3.04, "optB88-vdW": 2.65, "RPBE": 3.6, "range": "0.95 eV, 32% of their mean size (0.39 eV without RPBE)", "signs": "agree"}, "in_rev-vdW-DF2": {"bonded": "Cu to 4 Al and 1 Cu", "bonds_to_the_slab_Å": {"Cu1–Cu(s)": [2.36], "Cu1–Al(s)": [2.56, 2.57, 2.6, 2.6]}, "own_bonds_Å": {"Cu1–C2": 2.07, "Cu1–C5": 2.18, "C2–C5": 1.39, "C5–C6": 1.51, "C5–C10": 1.51}, "bader_charge_e": -0.57, "bader_charges_e": {"Cu1": -0.51, "C2": -0.14, "C5": -0.07, "C6": 0.03, "C10": 0.03}, "work_function_eV": {"clean": 4.06, "with_it": 3.66}, "d_band_centre_of_the_bonded_atoms_when_clean_eV": -3.8, "largest_move_of_a_slab_atom_Å": 0.12, "wavenumbers_cm-1": "32 48 60 105 110 130 188 204 222 239 341 372 402 442 744 781 862 918 942 992 1028 1041 1249 1351 1352 1362 1411 1423 1426 1443 1508 2905 2909 2970 2974 3011 3018 3026 3112", "poses_and_their_eV_above_it_on_the_structures_mesh": [["Cu to 4 Al and 1 Cu", 0.0], ["Cu to 3 Al and 2 Cu", 0.34], ["Cu to 4 Al", 0.39], ["Cu to 4 Al and 1 Cu; C to 1 Al (×2)", 0.46]], "structure_Å": "Cu1 0.00 0.00 1.29; C2 0.22 0.64 3.24; H3 -0.50 1.45 3.37; H4 1.28 0.92 3.35; C5 -0.17 -0.69 3.34; C6 -1.60 -1.04 3.66; H7 -2.31 -0.26 3.34; H8 -1.70 -1.17 4.76; H9 -1.90 -2.00 3.20; C10 0.84 -1.77 3.62; H11 0.84 -1.98 4.71; H12 0.59 -2.71 3.11; H13 1.86 -1.47 3.33; Cu(s) 0.00 0.02 -1.07; Al(s) 0.95 2.08 0.11; Al(s) 2.09 -0.93 0.05; Al(s) -2.08 0.99 0.07; Al(s) -0.95 -2.05 0.09"}, "run_times": ["a search for a fragment's poses with the learned potential PET-MAD (101 atoms): 882 s on 16 vCPUs (Intel Xeon).", "relaxations with a learned potential, and not DFT (101 atoms): 26 s on one shared H100.", "rev-vdW-DF2 relaxation of a slab, 5 runs (101 atoms): 267 to 495 s each on 32 vCPUs (Intel Xeon).", "rev-vdW-DF2 relaxation of a slab (88 atoms): 45 s on 16 vCPUs (AMD EPYC).", "rev-vdW-DF2 single point on a slab, with a search for lower electronic states, 3 runs (88 to 101 atoms): 29 to 281 s each on 16 vCPUs (AMD EPYC).", "r²SCAN+rVV10 single point on a slab, with a search for lower electronic states, 2 runs (88 to 101 atoms): 112 to 164 s each on 16 vCPUs (AMD EPYC).", "optB88-vdW single point on a slab, with a search for lower electronic states, 2 runs (88 to 101 atoms): 32 to 82 s each on 16 vCPUs (AMD EPYC).", "RPBE single point on a slab, with a search for lower electronic states, 2 runs (88 to 101 atoms): 34 to 40 s each on 16 vCPUs (AMD EPYC).", "rev-vdW-DF2 force constants of an adsorbate by finite differences in the DFT code, 3 runs (101 atoms): 1,074 to 3,488 s each on 16 vCPUs (Intel Xeon)."]}